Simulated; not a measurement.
{"formula": "C2H3N5O2", "space_group": "P2_1/c", "property": "orbital make-up of the electronic states", "method": {"name": "r²SCAN+rVV10, with Löwdin's projections of the states", "program": "our DFT code", "known_error": "In our tests on 61 crystals, our DFT code and VASP agreed within 0.05 eV on a centre and 1 point on a share nine times in ten, but another choice of orbitals often changes a share by 10 to 60% of itself, and typically moves a centre by 0.1 eV, or by 0.3 for an early metal's d and 0.7 for a metal's p."}, "notes": ["Our DFT code projects the states on free atoms' orbitals, made orthogonal by Löwdin's method, and our own script averages over energy, so counts and shares are approximate.", "A shell's centre is the mean energy of the middle 80% of its filled states, over all its element's atoms, and its marks are the means around their 10% and 90% points. Its count includes its share of the bonds, so a formally empty shell has one too.", "What a shell has below the lowest energy that is counted, as in the 2s bands of N, O and F, is left out, so its count can be short.", "Energies are from the valence-band top, and states are counted down to −12 eV. A shell may have gaps between its marks, so its centre is a mean and needn't be a level. Weight in a distant band can pull a mark far out, and the centre too.", "The shares of the highest filled and the lowest empty state are means over any states that are degenerate with them. Those within 0.3 eV can differ, since a flatter band nearby can outweigh that state.", "The rest of the states lies in shells that aren't named, such as most elements' outer s, or in no orbital, as between the atoms.", "The remaining notes are on the crystal's structure and ground state.", "In a crystal of molecules, the gap in r²SCAN+rVV10 was typically 35 to 45% narrower than by G₀W₀ in our tests."], "structure": {"cell": {"a": 6.128, "b": 4.894, "c": 15.947, "beta": 95.38}, "sites": [["C", "4e", 0.2097, 0.206, 0.4621], ["C", "4e", 0.2557, -0.0297, 0.2614], ["H", "4e", 0.0352, 0.2546, 0.9626], ["H", "4e", 0.2999, 0.1018, 0.9653], ["H", "4e", 0.2693, 0.0734, 0.5137], ["O", "4e", 0.1122, 0.1669, 0.1394], ["O", "4e", 0.3083, 0.7007, 0.6322], ["N", "4e", 0.1741, 0.1571, 0.3095], ["N", "4e", 0.2231, -0.0202, 0.1711], ["N", "4e", 0.2467, 0.0672, 0.3844], ["N", "4e", 0.365, 0.6607, 0.8831], ["N", "4e", 0.3716, 0.7244, 0.8038]], "relaxed_in": "r²SCAN+rVV10", "starting_structure": "a measured one from the Crystallography Open Database"}, "values": {"filled_shells": {"C 2p": {"electrons_per_atom": 2.6, "centre_eV": -4.03, "lower_mark_eV": -8.5, "upper_mark_eV": -0.5}, "H 1s": {"electrons_per_atom": 0.7, "centre_eV": -4.18, "lower_mark_eV": -8.5, "upper_mark_eV": -1.8}, "O 2p": {"electrons_per_atom": 4.4, "centre_eV": -2.32, "lower_mark_eV": -7.2, "upper_mark_eV": -0.1}, "N 2p": {"electrons_per_atom": 2.8, "centre_eV": -3.8, "lower_mark_eV": -8.7, "upper_mark_eV": -0.4}}, "shares_within_0.3_eV_of_the_valence_band_top_percent": {"O 2p": 46, "N 2p": 35, "C 2p": 9, "H 1s": 2, "the rest": 8}, "shares_within_0.3_eV_of_the_conduction_band_bottom_percent": {"N 2p": 48, "O 2p": 47, "C 2p": 2, "H 1s": 1, "the rest": 3}, "shares_of_the_highest_filled_state_percent": {"O 2p": 61, "N 2p": 25, "C 2p": 7, "H 1s": 1, "the rest": 5}, "shares_of_the_lowest_empty_state_percent": {"N 2p": 48, "O 2p": 46, "C 2p": 2, "H 1s": 1, "the rest": 3}}, "ground_state": {"method": "r²SCAN+rVV10", "program": "our DFT code", "energy_above_hull_meV_per_atom": 583, "magnetic_order": "none"}, "notes_on_the_results": {"notes": ["The remaining notes are on the crystal's structure and ground state.", "Its volume ends 7% smaller than in the measured structure from which it began. The calculation leaves out thermal and zero-point expansion.", "Another structure of this formula, a measured one (COD 4037665) in space group Iba2, made of separate C₂H₃O₂N₅ molecules whose atoms are bonded differently, lies 28 meV per atom below the crystal."]}, "run_times": {"this_property": ["Our DFT code, r²SCAN+rVV10 single point with density of states (48 atoms, 60 k-points, 432-point k-mesh for the density of states): 1.8 min on 16 vCPUs (Intel Xeon)."]}}